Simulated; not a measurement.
{"formula": "CaGaO(BO3)", "space_group": "Ccc2", "property": "Seebeck coefficient against doping and temperature", "of": {"carriers": "holes"}, "method": {"name": "Boltzmann equation at a constant relaxation time, on HSE06's bands with spin–orbit coupling, as our own script fitted them to its levels and r²SCAN's", "program": "The DFT code and BoltzTraP2 26.3.1", "known_error": "In our only tests with gaps over 1 eV in r²SCAN, on three oxides and TiCoSb, whose gaps reach 2.2 eV, it fell short of all 14 measured coefficients, typically by a third."}, "notes": ["BoltzTraP2 interpolated the bands from 101 k-points that symmetry leaves distinct, and misses further points near the edges by about 2 meV.", "Each mass is that of one parabolic band with as many holes and the same conductivity or Seebeck coefficient.", "The values without an axis are for grains of all orientations side by side.", "While one sign of carrier conducts, the coefficient depends on how the relaxation time changes with energy, and not on its length. The second set of values has scattering in proportion to the density of states, which in doped crystals missed measurements by more, nearly always falling short, and sometimes had the wrong sign.", "Doping only moves the Fermi level in the static crystal's bands, which is crude at 10²¹ per cm³. Phonon drag and polarons are left out, and whether the crystal can be so doped or so heated isn't calculated.", "The remaining notes are on the crystal's structure and ground state.", "The gap in r²SCAN is typically 20 to 30% too narrow, by our tests."], "caution": "Some of these results are doubtful; see the notes after them.", "values": {"net_doping_per_cm3": [1e+18, 1e+19, 1e+20, 1e+21], "seebeck_coefficient_microvolt_per_K": {"300 K": [825, 626, 428, 228], "600 K": [871, 672, 474, 274], "900 K": [886, 687, 489, 288]}, "seebeck_coefficient_with_scattering_by_density_of_states_microvolt_per_K": {"300 K": [850, 651, 453, 255], "600 K": [886, 688, 490, 289], "900 K": [892, 694, 495, 294]}, "seebeck_coefficient_by_axis_microvolt_per_K": {"a": {"300 K": [820, 622, 423, 217], "600 K": [846, 648, 449, 248], "900 K": [867, 669, 470, 271]}, "b": {"300 K": [847, 648, 452, 269], "600 K": [925, 726, 528, 328], "900 K": [924, 725, 527, 325]}, "c": {"300 K": [824, 625, 427, 227], "600 K": [868, 670, 471, 271], "900 K": [881, 682, 484, 283]}}, "conductivity_over_relaxation_time_1e18_per_ohm_m_s": {"300 K": [0.0015, 0.015, 0.15, 1.5], "600 K": [0.0014, 0.014, 0.14, 1.4], "900 K": [0.0013, 0.013, 0.13, 1.3]}, "conductivity_over_relaxation_time_by_axis_1e18_per_ohm_m_s": {"a": {"300 K": [0.0013, 0.013, 0.13, 1.3], "600 K": [0.0011, 0.011, 0.11, 1.1], "900 K": [0.00094, 0.0094, 0.093, 0.91]}, "b": {"300 K": [0.00045, 0.0045, 0.045, 0.43], "600 K": [0.00064, 0.0064, 0.064, 0.66], "900 K": [0.00074, 0.0074, 0.074, 0.76]}, "c": {"300 K": [0.0027, 0.027, 0.27, 2.6], "600 K": [0.0025, 0.025, 0.25, 2.5], "900 K": [0.0023, 0.023, 0.23, 2.3]}}, "fermi_level_below_the_valence_band_top_eV": {"300 K": [-0.2, -0.14, -0.08, -0.02], "600 K": [-0.43, -0.31, -0.19, -0.07], "900 K": [-0.67, -0.5, -0.32, -0.13]}, "conductivity_mass_in_electron_masses": {"300 K": [19, 19, 19, 19], "600 K": [20, 20, 20, 20], "900 K": [21, 21, 21, 21]}, "seebeck_mass_in_electron_masses": {"300 K": [13, 13, 13, 12], "600 K": [9.3, 9.3, 9.2, 8.9], "900 K": [6.9, 6.9, 6.9, 6.7]}, "highest_power_factor_over_relaxation_time_1e10_W_per_m_K2_s": {"300 K": 7.7, "600 K": 11, "900 K": 11}, "doping_at_that_power_factor_per_cm3": {"300 K": 1e+21, "600 K": 1e+21, "900 K": 1e+21}, "seebeck_coefficient_at_that_power_factor_microvolt_per_K": {"300 K": 228, "600 K": 274, "900 K": 288}, "gap_of_these_bands_eV": 5.85}, "structure": {"cell": {"a": 8.302, "b": 15.485, "c": 5.846}, "sites": [["Ca", "8d", 0.1421, 0.0909, 0], ["Ga", "8d", 0.0178, 0.2941, 0.2731], ["B", "8d", 0.24, 0.3917, 0.5401], ["O", "8d", 0.0368, 0.2288, 0.0182], ["O", "8d", 0.129, 0.0569, 0.5735], ["O", "8d", 0.1528, 0.3701, 0.7333], ["O", "8d", 0.1971, 0.3641, 0.3229]], "relaxed_in": "r²SCAN", "starting_structure": "a measured one from the Crystallography Open Database"}, "ground_state": {"method": "r²SCAN", "program": "dft", "energy_above_hull_meV_per_atom": 10, "magnetic_order": "none"}, "notes_on_the_results": {"notes": ["The holes are so heavy that they may hop rather than move in bands, which the calculation assumes.", "The bands are r²SCAN's, corrected by a fit to HSE06's own levels at 36 k-points. Near the edges the fit misses a point that is left out of it by about 3 meV, on average.", "The bands have a gap of 5.85 eV, against a gap of 4.68 eV in r²SCAN with spin–orbit coupling.", "Within 0.3 eV of their top, the valence bands have maxima at the zone-boundary point k = (0, 0, 0.5) (one valley, shared by 2 bands), at the zone-boundary point k = (0, 1, 0.5) (one valley, 0.09 eV lower) and at the zone-boundary point k = (0, 1, 0) (one valley, in one spin–orbit branch, 0.25 eV lower). Here k is in the reciprocal axes of the conventional cell. Valleys with a barrier of under 15 meV between them count as one. Where the coupling parts the spins, a valley that is named for a point may lie beside it.", "The highest power factor is sought among the dopings of 10¹⁷ to 10²¹ per cm³ that give the coefficient the carriers' own sign, and leave the Fermi level within 0.5 eV of the gap. At 300, 600 and 900 K it is still rising at one of those limits."]}, "run_times": {"this_property": ["r²SCAN+SOC single point with band energies, 5 runs (28 atoms, 24 k-points): from 25 s (bands at 6 k-points) to 67 s (bands at 45 k-points) on 16 vCPUs (AMD EPYC), summing to 4.1 min.", "Gaussian-process model of a hybrid's correction to the bands, 3 runs: 1 to 2 s each on 4 vCPUs (Intel Xeon), summing to 4 s.", "HSE06+SOC single point with band energies, 4 runs (28 atoms, 12 k-points, light settings): from 1.9 min (bands at 6 k-points) to 3.2 min (bands at 9 k-points) on 32 vCPUs (AMD EPYC), summing to 10 min.", "BoltzTraP2, band interpolation and Boltzmann transport (28 atoms, 40 bands, 101 irreducible k-points): 9 s on 4 vCPUs (Intel Xeon).", "BoltzTraP2, band interpolation and search for valleys (28 atoms, 40 bands, 101 irreducible k-points): 2 s on 4 vCPUs (Intel Xeon).", "Together these used 6.7 vCPU-hours."]}}